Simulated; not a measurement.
{"series": "The close-packed steps (A and B in turn) between (0001) terraces, on the (01-19) faces of hcp crystals", "what_changes": "the crystal", "about": "These values are gathered from the members' own records, and the series may have further members that aren't given here. A pair of members is compared in the methods that have both. The methods disagree on it if two put it in opposite orders, each by more than any stated margin, and it's otherwise too close to tell if one is within that margin. Signs are counted likewise. A percentage is null where the mean size is within the margin. Agreement between methods doesn't show that they're right.", "quantities": [{"quantity": "the step's energy, in meV/Å", "methods_and_checks": ["Single points in VASP on PBEsol's structures, each stretched to the method's own bulk lattice, at 0 K and with no reconstruction. The slabs are about 18 Å thick, with 0.3 eV of smearing. The method missed our check against 13 measured step energies: r²SCAN+rVV10 was within 20% on Cu, Ag, Pt and Pb, but far off on TiN(111) and Nb(110). Its dipoles were 28% and 76% under two measured ones."], "members": [{"member": "Ru", "r²SCAN+rVV10": 229.4, "PBEsol": 230.3, "RPBE": 187.3, "LDA": 241.2}, {"member": "Ti", "note": "In r²SCAN+rVV10, spin lowers the thinner slab by 250 meV for each period of step, so that method's values, which are without spin, aren't of its lowest state. The other methods weren't tried with spin.", "r²SCAN+rVV10": 77.6, "PBEsol": 81.8, "RPBE": 67.7, "LDA": 87.5}], "agreement": {"margin": 3.0, "all methods": {"on_each_member's_sign": {"agree": 2, "disagree": 0}, "on_each_pair's_order": {"agree": 1, "disagree": 0}}, "PBEsol against r²SCAN+rVV10": {"on_each_member's_sign": {"agree": 2, "disagree": 0}, "on_each_pair's_order": {"agree": 1, "disagree": 0}, "mean_difference": 2.55, "mean_absolute_difference_as_percent_of_the_mean_size": 1.7, "mean_absolute_difference_in_changes_between_members_as_percent_of_their_mean_size": 2.2}, "RPBE against r²SCAN+rVV10": {"on_each_member's_sign": {"agree": 2, "disagree": 0}, "on_each_pair's_order": {"agree": 1, "disagree": 0}, "mean_difference": -26.0, "mean_absolute_difference_as_percent_of_the_mean_size": 16.9, "mean_absolute_difference_in_changes_between_members_as_percent_of_their_mean_size": 21.2}, "LDA against r²SCAN+rVV10": {"on_each_member's_sign": {"agree": 2, "disagree": 0}, "on_each_pair's_order": {"agree": 1, "disagree": 0}, "mean_difference": 10.8, "mean_absolute_difference_as_percent_of_the_mean_size": 7.1, "mean_absolute_difference_in_changes_between_members_as_percent_of_their_mean_size": 1.3}}}, {"quantity": "the step's dipole, in debye for each period", "methods_and_checks": ["Single points in VASP on PBEsol's structures, each stretched to the method's own bulk lattice, at 0 K and with no reconstruction. The slabs are about 18 Å thick, with 0.3 eV of smearing. The method missed our check against 13 measured step energies: r²SCAN+rVV10 was within 20% on Cu, Ag, Pt and Pb, but far off on TiN(111) and Nb(110). Its dipoles were 28% and 76% under two measured ones."], "members": [{"member": "Ru", "r²SCAN+rVV10": 0.204, "PBEsol": 0.199, "RPBE": 0.183, "LDA": 0.193}, {"member": "Ti", "note": "In r²SCAN+rVV10, spin lowers the thinner slab by 250 meV for each period of step, so that method's values, which are without spin, aren't of its lowest state. The other methods weren't tried with spin.", "PBEsol": 0.382, "RPBE": 0.379, "LDA": 0.361}]}]}